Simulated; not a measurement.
{"formula": "LiSr2IO6", "space_group": "C2/m", "property": "effective masses", "method": {"name": "r²SCAN without spin–orbit coupling or phonons, as the bare bands' conductivity masses, averaged over each edge's carriers at 300 K", "program": "The DFT code and BoltzTraP2 26.3.1", "known_error": "In our tests against HSE06 with spin–orbit coupling, r²SCAN's mean masses were 8% off for the electrons of 12 semiconductors and 13% off for the holes of nine, which were mostly too light."}, "notes": ["A carrier's mass is the harmonic mean over directions.", "The distance to the next band is the least at one k-point, among the states within 0.1 eV of the edge.", "The remaining notes are on the crystal's structure and ground state.", "The gap in r²SCAN is typically 20 to 30% too narrow, by our tests."], "structure": {"cell": {"a": 9.686, "b": 5.587, "c": 5.635, "beta": 125.46}, "sites": [["Li", "2a", 0, 0, 0], ["Sr", "4i", 0.2503, 0, 0.7492], ["I", "2d", 0, 0.5, 0.5], ["O", "4i", 0.2644, 0, 0.2213], ["O", "8j", 0.0224, 0.2632, 0.2884]], "relaxed_in": "r²SCAN", "starting_structure": "a calculated one from the Open Quantum Materials Database"}, "values": {"electron_mass_mₑ": 0.74, "electron_masses_by_direction_mₑ": {"along b": 0.68, "at 7° from the normal to the bc plane": 0.77, "at 7° from c": 0.79}, "electron_density_of_states_mass_mₑ": 0.72, "effective_density_of_conduction_states_at_300_K_per_cm3": 1.5e+19, "conduction_bottom_at": "Γ", "distance_to_the_next_conduction_band_eV": 3.02, "hole_mass_mₑ": 2.2, "hole_masses_by_direction_mₑ": {"along b": 1.7, "at 3° from c": 2.0, "at 3° from the normal to the bc plane": 3.7}, "hole_density_of_states_mass_mₑ": 6.5, "effective_density_of_valence_states_at_300_K_per_cm3": 4.1e+20, "valence_top_at": "Γ", "distance_to_the_next_valence_band_eV": 0.01}, "ground_state": {"method": "r²SCAN", "program": "dft", "energy_above_hull_meV_per_atom": 0, "magnetic_order": "none"}, "run_times": {"this_property": ["r²SCAN single point with band energies (10 atoms, 4×4×4 k-mesh, bands at 121 k-points): 15 s on 4 vCPUs (Intel Xeon).", "r²SCAN single point with band energies, 4 runs (10 atoms, 4×4×4 k-mesh): from 5 s (bands at 296 k-points) to 8 s (bands at 320 k-points) on 16 vCPUs (AMD EPYC), summing to 25 s.", "BoltzTraP2, band interpolation and Boltzmann transport (10 atoms, 4 bands, 645 irreducible k-points): 10 s on 4 vCPUs (AMD EPYC).", "Together these used 8.3 vCPU-minutes."]}}